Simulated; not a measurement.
{"formula": "La2NiGa3", "space_group": "Fmmm", "property": "optical response and colour of a metal", "method": {"name": "r²SCAN", "program": "dft", "known_error": "In our tests on 21 metals, its reflectance near 633 nm missed the measured one by 4 percentage points in the median, but by 19 to 28 in copper, TiN and AuAl₂, and in an earlier test by 38 in VN."}, "notes": ["The spectrum is that of independent particles, without local fields or spin–orbit coupling. The free electrons' damping isn't calculated, but taken as 0.1 eV. The transitions between bands are smeared by 0.1 eV, and their lifetimes, which would smooth peaks and dips, are left out.", "A reflectance is a flat surface's at normal incidence, and the colour is that of its mirror reflection in daylight. They and ε are means over polarisations. The film is free-standing and has that mean ε, and the sunlight is AM1.5G. The sphere is far smaller than the wavelength, and a value for a range is a mean over photon energy. The dip is the lowest clear local minimum from 390 to 750 nm, and its place is only rough.", "r²SCAN misplaces the f levels of La, so the transitions from or to them are unreliable.", "The lowest plasmon is taken as the first energy at which ε₁ rises through zero with an ε₂ under 2, or under 5 if that zero is sharp. The strongest peak of energy loss can lie far higher. Over 8 eV ε₁ often grazes zero, so the plasmon can be many eV wide, and another zero could have counted. Its energy hasn't been tested against measurement."], "structure": {"cell": {"a": 8.665, "b": 8.599, "c": 14.747}, "sites": [["La", "8f", 0.25, 0.25, 0.25], ["La", "8g", 0.2379, 0, 0], ["Ni", "8i", 0, 0, 0.1652], ["Ga", "8i", 0, 0, 0.3289], ["Ga", "16m", 0, 0.2471, 0.0857]], "relaxed_in": "r²SCAN", "starting_structure": "a calculated one from the Alexandria database"}, "values": {"unscreened_plasma_energy_of_free_electrons_eV": 2.98, "least_unscreened_plasma_energy_over_polarisations_eV": 2.61, "polarisation_of_plasmon_and_onset": "along c", "lowest_plasmon_eV": 12.81, "interband_onset_eV": null, "reflectance_percent": {"450 nm": 47, "550 nm": 44, "633 nm": 44, "650 nm": 45}, "permittivity_at_633_nm": {"ε1": 0.23, "ε2": 12}, "dip_in_reflectance": {"wavelength_nm": 600, "reflectance_percent": 43}, "interband_ε2": {"0.5 eV": 78, "0.75 eV": 51, "1 eV": 31, "1.25 eV": 22, "1.5 eV": 13, "2 eV": 11, "3 eV": 8.0, "5 eV": 8.4}, "colour_CIELAB": {"L*": 73, "a*": -1, "b*": -3, "C*": 3}, "sunlight_absorbed_by_an_opaque_piece_percent": 44, "daylight_through_a_10_nm_film_percent": 34, "width_of_hyperbolic_range_eV": 0.0, "absorption_of_a_small_sphere_in_water_um2_per_um3": {"400 to 700 nm": 22, "700 to 1350 nm": 7.7}, "mean_interband_ε2_from_800_to_2500_nm": 36}, "ground_state": {"method": "r²SCAN", "program": "dft", "energy_above_hull_meV_per_atom": 76, "magnetic_order": "none"}, "notes_on_the_results": {"notes": ["The free electrons' plasma energy is 2.98 eV (2.6 along a, 3.1 along b and 3.2 along c). The plasmon is given for light polarised along c, where the crystal conducts best. That polarisation's ε₁ first rises through zero at 1.96 eV, but with an ε₂ of 10 that is too damped to count as a plasmon. The lowest zero that is sharp, or has little loss, is the plasmon at 12.81 eV.", "Up to 8 eV, the mean ε₂ of the transitions between bands has a local peak of 9.3 at 4.2 eV. For light polarised along c, the ε₂ of the transitions between bands is already over 1 at 0.3 eV, the lowest energy that is looked at, so no onset is given. A clear window, in which it stays under 1 just above the plasmon, is looked for only where the plasmon lies under 5 eV.", "At 633 nm, by axis, ε is −0.29 + 13i along a, 0.98 + 12i along b and 0.00 + 10i along c. Depending on the polarisation, it reflects 47% along a, 43% along b and 43% along c, a contrast of 4 points.", "Between 0.5 and 5 eV, a small sphere of it in water absorbs with its most prominent peak at 3.18 eV, where its cross-section for each volume is 37 μm² per μm³ and ε is −1.0 + 6.7i for the polarisation that absorbs most. By 5 eV that cross-section has risen further, to 54. The sphere's plasmon needs ε₁ near −3.5 and a small ε₂.", "From 4.49 eV to 5.77 eV, ε₁ is negative for one polarisation and positive for another, and that is the widest of several such stretches. But to count as hyperbolic it has to be larger in size than ε₂ in both, and no such range is 0.05 eV wide. Within that stretch it comes nearest at 4.94 eV, where ε is 1.3 + 8.7i along a, −1.3 + 9.0i along b and −0.31 + 7.7i along c."]}, "run_times": {"this_property": ["r²SCAN single point with independent-particle optics (12 atoms, 200 k-points, 100-point k-mesh for the optics, 216 bands, k·p interpolation between the k-points): 4.4 min on 4 vCPUs (Intel Xeon)."]}}